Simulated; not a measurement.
{"formula": "La8PdGa2", "space_group": "C2/m", "property": "electric field gradients and quadrupole couplings", "method": {"name": "r²SCAN", "program": "our DFT code", "known_error": "In our tests on 74 crystals, 83 quadrupole couplings of various elements lay typically 10% from the measured ones, and within 25% four times in five, though small ones can be far off."}, "notes": ["The gradients are for atoms at rest. Vzz is the tensor's principal value of largest size. A coupling is the size of eQVzz/h, for the isotope's tabulated quadrupole moment Q (Stone, IAEA, INDC(NDS)-0833, 2021). A site's number counts its element's sites in the structure's order.", "The gradient at Pd is what is left of large parts that cancel. In our repeats of gradients over 0.3 × 10²¹ V/m² that passed our other checks, our DFT code's and VASP's sizes differed by over a quarter at 3 of 36 sites of Pd and 12 of 55 of Pt."], "caution": "Some of these results are doubtful; see the notes after them.", "values": {"sites": {"La1": {"Vzz_1e21_V_per_m2": 5.16, "asymmetry": 0.63, "isotope": "139La", "quadrupole_coupling_size_MHz": 25.7, "highest_NQR_line_MHz": 5.28}, "La2": {"Vzz_1e21_V_per_m2": -11.1, "asymmetry": 0.93, "isotope": "139La", "quadrupole_coupling_size_MHz": 55.2, "highest_NQR_line_MHz": 10.7}, "La3": {"Vzz_1e21_V_per_m2": -2.81, "asymmetry": 0.37, "isotope": "139La", "quadrupole_coupling_size_MHz": 14.0, "highest_NQR_line_MHz": 2.96}, "La4": {"Vzz_1e21_V_per_m2": 6.91, "asymmetry": 0.89, "isotope": "139La", "quadrupole_coupling_size_MHz": 34.4, "highest_NQR_line_MHz": 6.75}, "Pd": {"Vzz_1e21_V_per_m2": 4.38, "asymmetry": 0.65, "isotope": "105Pd", "quadrupole_coupling_size_MHz": 69.9, "highest_NQR_line_MHz": 19.6}, "Ga": {"Vzz_1e21_V_per_m2": -2.53, "asymmetry": 0.88, "Vzz_axis": "along b", "isotope": "69Ga", "quadrupole_coupling_size_MHz": 10.5, "highest_NQR_line_MHz": 5.87}}}, "structure": {"cell": {"a": 19.479, "b": 5.158, "c": 6.934, "beta": 104.39}, "sites": [["La", "4i", 0.091, 0, 0.4534], ["La", "4i", 0.1584, 0, 0.9691], ["La", "4i", 0.289, 0, 0.7047], ["La", "4i", 0.4803, 0, 0.2108], ["Pd", "2a", 0, 0, 0], ["Ga", "4i", 0.3182, 0, 0.2712]], "relaxed_in": "r²SCAN", "starting_structure": "a calculated one from the Alexandria database"}, "ground_state": {"method": "r²SCAN", "program": "our DFT code", "energy_above_hull_meV_per_atom": 29, "magnetic_order": "none"}, "notes_on_the_results": {"notes": ["By Löwdin's projections, Ga's p orbital along the axis of Vzz holds 0.79 electrons, and the two across it 0.78 each on average. These counts move charge from anions to cations, so they compare only between sites with like neighbours, and to about 0.03 electron. In our tests an imbalance of under 0.2 electron followed the gradient poorly.", "At La1, La2, La3, La4 and Pd, a coarser mesh of k-points may change the gradient by up to a quarter, or by 0.04 × 10²¹ V/m² where it is small.", "Where the asymmetry is near 1, Vzz's sign and axis say little."]}, "run_times": {"this_property": ["Our DFT code, r²SCAN single point with electric field gradients, 2 runs (11 atoms): 16 s (280 k-points) and 31 s (648 k-points) on 16 vCPUs (AMD EPYC).", "Our DFT code, r²SCAN single point (11 atoms, 280 k-points): 27 s on 16 vCPUs (AMD EPYC).", "Together these used 20 vCPU-minutes."]}}